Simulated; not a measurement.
{"fragment": "Al(CH3CH(CH2)CH3)3Cl", "formula": "AlC12H27Cl", "abbreviations": {"CH3CH(CH2)CH3": "isobutyl, C4H9"}, "face": "NiAl(100)", "about": "Part of a network of reactions for the thermal atomic layer deposition of NiAl on itself. The slab was cut from the crystal at rev-vdW-DF2's lattice (a = 2.881 Å), and is 8.6 Å thick, with its lowest 57% of atoms held and Al outermost. In rev-vdW-DF2 its surface energy is 26% above that of the lowest face that was tried, (110), at chemical potentials midway between those of the film's equilibria with its two neighbouring solids. In rev-vdW-DF2's tests of this slab with Cl, CO and an adatom, a finer k-mesh than the energies' moved an energy of adsorption by up to 0.02 eV (1.4%), a wider cell (where the site was the same) by 0.007 eV (0.4%), and more held layers by 0.03 eV (1.9%), where the percentages are of those energies' mean size.", "method": "Plane-wave PAW DFT. rev-vdW-DF2 made the structures and vibrations, from starts that learned potentials proposed, and r²SCAN+rVV10, optB88-vdW and RPBE are single points on those structures. optB88-vdW is close kin to rev-vdW-DF2, so their agreement shows little, and RPBE has no dispersion, so it binds large fragments too weakly. A star marks what is adsorbed. Each fragment is alone in its cell on a clean face, where a film that grows is crowded and rough. Energies are electronic, with no zero-point energy unless they say so. The slab is Al72Ni54, with its lowest 72 atoms held, in a cell of 1.49 nm² by 30 Å, with a dipole correction. Its k-mesh is 2×2 shifted for structures and 3×3 shifted for energies, which are extrapolated from a Gaussian smearing of 0.2 eV. Each energy had a search for lower electronic states. rev-vdW-DF2's also tested for a magnet, and the other methods have spin only where it found one. Free molecules and solids were relaxed in rev-vdW-DF2 too, in cells and meshes of their own, and each method has one cutoff for them and the slab. Atoms count as bonded within 1.22 times the sum of their covalent radii plus 0.1 Å, and hollows of different stacking aren't told apart. Wavenumbers are with the slab held still, so by the reduced mass the stretch of a bond to one of its atoms is too low, by up to about half where that atom is much the lighter.", "search": "The learned potential PET-MAD relaxed 112 starts, which were made by docking it at random sites. It then tried 96 changes to the lowest. Another learned potential relaxed 144 more starts. DFT relaxed 4 of the proposed structures.", "known_errors": ["Against 9 binding energies of H, O and small molecules on Ru, Rh and Ir, derived from measurements, the mean absolute error was 0.33 eV (29% of the mean size) in rev-vdW-DF2, 0.49 (43%) in r²SCAN+rVV10, 0.33 (29%) in optB88-vdW and 0.29 (25%) in RPBE. In rev-vdW-DF2, all of them were too strong. RPBE's error is mostly that of NH₃ and two alkanes, which it binds too weakly or not at all. In rev-vdW-DF2, 7 differences between them of over 0.2 eV (0.61 on average) were 25% off, and 100% had the right sign. So rev-vdW-DF2 missed our pass mark (0.2 eV and 25%, with differences under 50% off and 85% right in sign). Trends between faces are barely tested. No measured case had a halogen, a precursor or a large ligand, or was on Mo or a compound.", "In all 26 whole reactions that were checked against tabulated enthalpies (of metal halides, carbonyls and RuO₄), all four methods put the way from the gaseous precursor to the film too far uphill, by a mean 1.6 to 1.9 eV a molecule (47% to 57% of the mean size). Their spread doesn't show this error, and how it's shared among the steps is unknown.", "A random 75 early fragments were searched again, about three times as hard and from another seed. In rev-vdW-DF2 that found a state over 0.1 eV lower (3% of a mean formation energy) in 6 of them, by at most 0.8 eV. The larger ones among them had had about 50 to 65 starts on PET-MAD, where later ones have 112."], "first_starts_that_became_something_else_on_PET-MAD": {"Al(CH3CH(CH2)CH3)2Cl* + CH3CH(CH2)CH3*": 26, "Al(CH3CH(CH2)CH3)3* + Cl*": 13, "Al(CH3CH(CH2)CH3)2* + CH3CH(CH2)CH3* + Cl*": 3, "Al(CH3CH(CH2)CH3)Cl* + 2 CH3CH(CH2)CH3*": 2}, "formation_energy_eV": {"reaction": "Al(solid) + 12 CH4(g) + HCl(g) → Al(CH3CH(CH2)CH3)3Cl* + 11 H2(g)", "rev-vdW-DF2": 4.31, "r²SCAN+rVV10": 4.99, "optB88-vdW": 3.81, "RPBE": 8.21, "range": "4.40 eV, 83% of their mean size (1.18 eV without RPBE)", "signs": "agree"}, "in_rev-vdW-DF2": {"bonded": "C to 1 Al; Cl to 1 Al", "bonds_to_the_slab_Å": {"C2–Al(s)": [2.49], "Cl41–Al(s)": [2.32]}, "own_bonds_Å": {"Al1–C2": 2.07, "C2–C5": 1.52, "C5–C7": 1.53, "C5–C11": 1.53, "Al1–C15": 2.0, "C15–C18": 1.54, "C18–C20": 1.53, "C18–C24": 1.53, "Al1–C28": 1.99, "C28–C31": 1.54, "C31–C33": 1.53, "C31–C37": 1.53, "Al1–Cl41": 2.4}, "bader_charge_e": -1.07, "bader_charges_e": {"Al1": 2.26, "C2": -0.7, "C5": 0.07, "C7": 0.02, "C11": 0.02, "C15": -0.65, "C18": 0.08, "C20": 0.01, "C24": 0.02, "C28": -0.67, "C31": 0.1, "C33": 0.02, "C37": 0.02, "Cl41": -0.89}, "work_function_eV": {"clean": 4.24, "with_it": 4.06}, "largest_move_of_a_slab_atom_Å": 0.11, "poses_and_their_eV_above_it_on_the_structures_mesh": [["C to 1 Al; Cl to 1 Al", 0.0], ["C to 1 Al; Cl to 1 Al", 0.03], ["C to 1 Al; Cl to 1 Al", 0.05], ["Cl to 1 Al", 0.29]], "structure_Å": "Al1 0.00 0.00 3.85; C2 1.40 0.71 2.51; H3 1.82 -0.24 2.10; H4 0.60 1.17 1.88; C5 2.46 1.71 2.94; H6 2.95 2.18 2.02; C7 3.61 1.05 3.70; H8 4.06 0.24 3.11; H9 3.25 0.62 4.65; H10 4.40 1.79 3.93; C11 1.86 2.89 3.71; H12 1.07 3.39 3.13; H13 1.42 2.56 4.66; H14 2.63 3.64 3.93; C15 -1.49 1.32 4.02; H16 -1.19 2.23 3.47; H17 -1.55 1.63 5.08; C18 -2.91 0.93 3.56; H19 -2.85 0.60 2.49; C20 -3.87 2.12 3.60; H21 -3.99 2.47 4.64; H22 -3.49 2.96 3.01; H23 -4.87 1.84 3.22; C24 -3.48 -0.25 4.36; H25 -3.59 0.03 5.42; H26 -4.48 -0.54 3.98; H27 -2.84 -1.14 4.31; C28 0.65 -0.95 5.47; H29 -0.17 -0.91 6.21; H30 1.42 -0.26 5.88; C31 1.24 -2.38 5.46; H32 1.75 -2.54 6.43; C33 0.15 -3.44 5.36; H34 -0.40 -3.38 4.40; H35 0.57 -4.46 5.43; H36 -0.59 -3.33 6.17; C37 2.29 -2.58 4.36; H38 3.11 -1.84 4.44; H39 1.84 -2.48 3.36; H40 2.74 -3.58 4.42; Cl41 -0.84 -1.67 2.35; Al(s) 1.38 0.61 0.02; Al(s) -0.71 -1.44 0.05"}, "run_times": ["a search for a fragment's poses with the learned potential PET-MAD (167 atoms): 2,449 s on 16 vCPUs (Intel Xeon).", "relaxations with a learned potential, and not DFT (167 atoms): 27 s on one shared H100.", "rev-vdW-DF2 relaxation of a slab, 5 runs (126 to 167 atoms): 69 to 712 s each on 16 vCPUs (Intel Xeon).", "rev-vdW-DF2 single point on a slab, with a search for lower electronic states, 3 runs (126 to 167 atoms): 56 to 1,788 s each on 16 vCPUs (Intel Xeon).", "r²SCAN+rVV10 single point on a slab, with a search for lower electronic states, 2 runs (126 to 167 atoms): 351 to 667 s each on 16 vCPUs (AMD EPYC, Intel Xeon).", "optB88-vdW single point on a slab, with a search for lower electronic states, 2 runs (126 to 167 atoms): 97 to 435 s each on 16 vCPUs (AMD EPYC, Intel Xeon).", "RPBE single point on a slab, with a search for lower electronic states, 2 runs (126 to 167 atoms): 76 to 193 s each on 16 vCPUs (AMD EPYC, Intel Xeon).", "rev-vdW-DF2 force constants of an adsorbate by finite differences in the DFT code, 7 runs (167 atoms): 944 to 2,269 s each on 16 vCPUs (AMD EPYC, Intel Xeon)."]}